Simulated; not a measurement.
{"formula": "Y4AsTe3", "space_group": "I4/mmm", "property": "plasma frequency and Fermi velocity", "method": {"name": "r²SCAN+rVV10", "program": "The DFT code and BoltzTraP2 26.3.1", "known_error": "In our tests on 28 metals, its plasma frequencies missed the measured ones by 13% in the median and were mostly too high, most of all in the magnets Fe and FeSn, at 1.7 and 2.6 times the measured."}, "notes": ["BoltzTraP2 interpolated the bands from 625 irreducible k-points. The sums over the Fermi surface are at 300 K, without spin–orbit coupling. The plasma frequency is Drude's, unscreened. All electrons are taken to have one mean free path λ, which isn't calculated. Correlations that make electrons heavier are left out."], "caution": "The crystal's structure or ground state is in some doubt; see the notes after the results.", "values": {"plasma_frequency_eV": 4.52, "rms_fermi_velocity_1e5_m_per_s": 7.38, "resistivity_times_mean_free_path_1e-16_ohm_m2": 18.6, "lowest_plasma_frequency_eV": 2.64, "highest_plasma_frequency_eV": 5.21, "resistivity_times_mean_free_path_along_best_axis_1e-16_ohm_m2": 14.2, "resistivity_times_mean_free_path_along_worst_axis_1e-16_ohm_m2": 47.6}, "structure": {"cell": {"a": 6.053, "c": 12.185}, "sites": [["Y", "4c", 0, 0.5, 0], ["Y", "4e", 0, 0, 0.2285], ["As", "2a", 0, 0, 0], ["Te", "2b", 0, 0, 0.5], ["Te", "4d", 0, 0.5, 0.25]], "relaxed_in": "r²SCAN+rVV10", "starting_structure": "a calculated one from the Alexandria database"}, "ground_state": {"method": "r²SCAN+rVV10", "program": "dft", "energy_above_hull_meV_per_atom": 56, "magnetic_order": "none"}, "notes_on_the_results": {"notes": ["The plasma frequency is 5.21 eV in the ab plane and 2.64 along c, with a root mean square of 4.52. On their own k-mesh, these sums have 0.40 states per eV and atom at the Fermi level.", "The resistivity times λ is 14.2 × 10⁻¹⁶ Ω m² in the ab plane and 47.6 along c, with a harmonic mean of 18.6.", "The remaining notes are on the crystal's structure and ground state.", "Another structure of this formula, one from Alexandria in space group Cmmm, lies 38 meV per atom below the crystal."]}, "run_times": {"this_property": ["r²SCAN+rVV10 single point with band energies (8 atoms, 200 k-points, bands at 46 k-points): 22 s on 4 vCPUs (Intel Xeon).", "r²SCAN+rVV10 single point with band energies, 6 runs (8 atoms, 200 k-points): from 4 s (bands at 100 k-points) to 11 s (bands at 625 k-points) on 16 vCPUs (AMD EPYC), summing to 45 s.", "BoltzTraP2, band interpolation and Boltzmann transport, 4 runs (8 atoms): from 5 s (5 bands, 46 irreducible k-points) to 12 s (6 bands, 625 irreducible k-points) on 4 vCPUs (AMD EPYC), summing to 30 s.", "Together these used 15 vCPU-minutes."]}}